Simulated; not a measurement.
{"formula": "Ti2PdZn8", "space_group": "C2/m", "property": "Bader charges", "method": {"name": "r²SCAN, with Bader's analysis of the density", "program": "our DFT code", "known_error": "In our tests on over 100 crystals, our DFT code's and VASP's mean charges of an element differed by 0.01 e in the median, and by about 0.3 e at most, in perchlorates, where our DFT code's match a calculation with all the electrons."}, "notes": ["Sites are numbered by element in the order of the structure's list, and are given only where an element's atoms differ by 0.05 e or more.", "A Bader charge is not an oxidation state: in a salt it's usually smaller, and in an alloy it also counts how the atoms share the space.", "Our own script averages the atoms' charges, and gives any maximum of the density on a bond between two like atoms of a non-metal or metalloid to those atoms.", "Electrons between the atoms, as in an electride, count as an atom's unless the density has a maximum there.", "The remaining notes are on the crystal's structure and ground state.", "r²SCAN can give a metal moments that are too large, or that the real one lacks, and can choose the wrong order."], "structure": {"cell": {"a": 13.805, "b": 4.011, "c": 5.951, "beta": 104.8}, "sites": [["Ti", "4i", 0.2734, 0, 0.3642], ["Pd", "2a", 0, 0, 0], ["Zn", "4i", 0.09, 0, 0.4508], ["Zn", "4i", 0.1747, 0, 0.8932], ["Zn", "4i", 0.3628, 0, 0.8431], ["Zn", "4i", 0.4642, 0, 0.2797]], "relaxed_in": "r²SCAN", "starting_structure": "a calculated one from the Alexandria database"}, "values": {"mean_charges_e": {"Ti": 1.03, "Pd": -0.65, "Zn": -0.18}, "charges_of_unlike_sites_e": {"Zn1": -0.27, "Zn2": -0.22, "Zn3": -0.19, "Zn4": -0.03}, "mean_basin_volumes_Å3": {"Ti": 12.0, "Pd": 17.8, "Zn": 14.7}}, "ground_state": {"method": "r²SCAN", "program": "our DFT code", "energy_above_hull_meV_per_atom": 95, "magnetic_order": "antiferromagnetic"}, "run_times": {"this_property": ["Our DFT code, r²SCAN single point with Bader charges, 2 runs (22 atoms, 320 k-points, spin-polarised): 1.8 to 2.4 min each on 16 vCPUs (Intel Xeon)."]}}